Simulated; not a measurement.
{"formula": "Hf2SnF11", "space_group": "Ibam", "property": "orbital make-up of the electronic states", "method": {"name": "r²SCAN, with Löwdin's projections of the states", "program": "our DFT code", "known_error": "In our tests on 61 crystals, our DFT code and VASP agreed within 0.05 eV on a centre and 1 point on a share nine times in ten, but another choice of orbitals often changes a share by 10 to 60% of itself, and typically moves a centre by 0.1 eV, or by 0.3 for an early metal's d and 0.7 for a metal's p."}, "notes": ["Our DFT code projects the states on free atoms' orbitals, made orthogonal by Löwdin's method, and our own script averages over energy, so counts and shares are approximate.", "A shell's centre is the mean energy of the middle 80% of its filled states, over all its element's atoms, and its marks are the means around their 10% and 90% points. Its count includes its share of the bonds, so a formally empty shell has one too.", "What a shell has below the lowest energy that is counted, as in the 2s bands of N, O and F, is left out, so its count can be short.", "Energies are from the valence-band top, and states are counted down to −12 eV, or −17 for Sn 5s. A shell may have gaps between its marks, so its centre is a mean and needn't be a level. Weight in a distant band can pull a mark far out, and the centre too.", "The shares of the highest filled and the lowest empty state are means over any states that are degenerate with them. Those within 0.3 eV can differ, since a flatter band nearby can outweigh that state.", "The rest of the states lies in shells that aren't named, such as most elements' outer s, or in no orbital, as between the atoms. Most metals' empty p shells aren't projected on, so their neighbours' counts and shares take in part of that weight.", "These states are calculated without spin–orbit coupling, which would split Hf 5d and Sn 5p.", "The remaining notes are on the crystal's structure and ground state.", "r²SCAN can choose the wrong magnetic order, or give one to a crystal that really has none."], "caution": "The crystal's structure or ground state is in some doubt; see the notes after the results.", "values": {"filled_shells": {"Hf 5d": {"electrons_per_atom": 1.4, "centre_eV": -6.42, "lower_mark_eV": -7.6, "upper_mark_eV": -4.8}, "Sn 5s": {"electrons_per_atom": 1.2, "centre_eV": -4.77, "lower_mark_eV": -9.0, "upper_mark_eV": 0.0}, "Sn 5p": {"electrons_per_atom": 0.7, "centre_eV": -6.74, "lower_mark_eV": -7.4, "upper_mark_eV": -5.3}, "F 2p": {"electrons_per_atom": 5.5, "centre_eV": -5.14, "lower_mark_eV": -7.1, "upper_mark_eV": -3.8}}, "shares_within_0.3_eV_of_the_valence_band_top_percent": {"Sn 5s": 55, "F 2p": 31, "Hf 5d": 6, "the rest": 9}, "shares_within_0.3_eV_of_the_conduction_band_bottom_percent": {"Sn 5s": 58, "F 2p": 27, "Hf 5d": 6, "the rest": 9}, "shares_of_the_highest_filled_state_percent": {"Sn 5s": 55, "F 2p": 33, "Hf 5d": 4, "the rest": 8}, "shares_of_the_lowest_empty_state_percent": {"Sn 5s": 58, "F 2p": 27, "Hf 5d": 5, "the rest": 11}}, "structure": {"cell": {"a": 7.694, "b": 9.847, "c": 10.485}, "sites": [["Hf", "8j", 0.1373, 0.3186, 0], ["Sn", "4a", 0, 0, 0.25], ["F", "4d", 0.5, 0, 0], ["F", "8j", 0.1278, 0.7187, 0], ["F", "16k", 0.103, 0.1822, 0.1425], ["F", "16k", 0.2296, 0.0732, 0.3662]], "relaxed_in": "r²SCAN", "starting_structure": "a calculated one from the Alexandria database"}, "ground_state": {"method": "r²SCAN", "program": "our DFT code", "energy_above_hull_meV_per_atom": 112, "magnetic_order": "antiferromagnetic"}, "notes_on_the_results": {"notes": ["The remaining notes are on the crystal's structure and ground state.", "Where a spin is spread over several atoms, as here, the gap in r²SCAN was typically about half of HSE06's in our tests.", "By the formula's charges, its Sn has a partly filled s shell, so in the real crystal those ions may split into two valences, and have no moments. In our tests the lowest forms of BaBiO₃, SrBiO₃ and BiO₂ had two Bi sites and no moments."]}, "run_times": {"this_property": ["Our DFT code, r²SCAN single point with density of states (56 atoms, 36 k-points, 288-point k-mesh for the density of states, spin-polarised): 2.9 min on 16 vCPUs (AMD EPYC)."]}}